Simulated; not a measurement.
{"step": "Al(CH3)2* → Al(CH3)* + CH3*", "face": "RuAl(110)", "about": "Part of a network of reactions for the thermal atomic layer deposition of RuAl on itself. The slab was cut from the crystal at rev-vdW-DF2's lattice (a = 2.993 Å), and is 6.3 Å thick, with its lowest 50% of atoms held and Al and Ru outermost. In rev-vdW-DF2 its surface energy is 42% above that of the lowest face that was tried, (100), at chemical potentials midway between those of the film's equilibria with its two neighbouring solids. In rev-vdW-DF2's tests of this slab with Cl, CO and an adatom, a finer k-mesh than the energies' moved an energy of adsorption by up to 0.007 eV (0.4%), a wider cell (where the site was the same) by 0.01 eV (0.6%), and more held layers by 0.05 eV (2.7%), where the percentages are of those energies' mean size. The clean slab has no moment in rev-vdW-DF2, but r²SCAN+rVV10 has a magnetic state that is 1 meV an atom lower, which isn't used.", "method": "Plane-wave PAW DFT in our DFT code. rev-vdW-DF2 made the structures and vibrations, from starts that learned potentials proposed, and r²SCAN+rVV10, optB88-vdW and RPBE are single points on those structures. optB88-vdW is close kin to rev-vdW-DF2, so their agreement shows little, and RPBE has no dispersion, so it binds large fragments too weakly. A star marks what is adsorbed. Each fragment is alone in its cell on a clean face, where a film that grows is crowded and rough. Energies are electronic, with no zero-point energy unless they say so. The slab is Al32Ru32, with its lowest 32 atoms held, in a cell of 1.01 nm² by 25 Å, with a dipole correction. Its k-mesh is 2×2 shifted for structures and 3×3 for energies, which are extrapolated from a Gaussian smearing of 0.2 eV. Each energy had a search for lower electronic states. rev-vdW-DF2's also tested for a magnet, and the other methods have spin only where it found one. Wavenumbers are with the slab held still, so by the reduced mass the stretch of a bond to one of its atoms is too low, by up to about half where that atom is much the lighter. Reactants and products are each at their lowest found, and apart, from runs that aren't among those timed here. Atoms count as bonded within 1.22 times the sum of their covalent radii plus 0.1 Å, and hollows of different stacking aren't told apart.", "search": "The learned potential PET-MAD began 18 scans and 40 guesses with the bonds half made, and refined the lowest, which it also tried at 24 other places. Another learned potential climbed from 32 copies of the lowest tops. DFT tried 2 of the lowest paths, and a lower one may exist. Moves between sites and conformers are taken to be faster than the step. One calculator jumped between all these structures, which is the likely cause of any warning on its trajectory's energy.", "known_errors": ["Against 15 barriers of small molecules on Ru, Rh, Ir and NiAl, derived from measurements (three are those of functionals that match molecular beams, one of them RPBE), the mean absolute error was 0.41 eV (46% of the mean size) in rev-vdW-DF2, 0.50 (55%) in r²SCAN+rVV10, 0.35 (39%) in optB88-vdW and 0.16 (18%) in RPBE. On average rev-vdW-DF2 put the 7 from the gas 0.56 eV (77%) too low, the 5 splittings on the surface 0.29 eV (31%) too low and the 3 recombinations 0.28 eV (22%) too high. In rev-vdW-DF2, 29 differences between them of over 0.2 eV (0.87 on average) were 58% off, and 86% had the right sign. So rev-vdW-DF2 missed our pass mark (0.2 eV and 25%, with differences under 50% off and 85% right in sign). RPBE met it. Trends between faces are barely tested. No measured case had a halogen, a precursor or a large ligand, or was on Mo or a silicide.", "In all 26 whole reactions that were checked against tabulated enthalpies (of metal halides, carbonyls and RuO₄), all four methods put the way from the gaseous precursor to the film too far uphill, by a mean 1.6 to 1.9 eV a molecule (47% to 57% of the mean size). Their spread doesn't show this error, and how it's shared among the steps is unknown.", "A random 162 steps were searched again on PET-MAD alone, about three times as hard and from another seed. In rev-vdW-DF2 its top was over 0.1 eV lower (about 14% of a typical barrier) in 24, and that much higher in 11. Only 10 of the lower ones were converged saddles that lead to the products, and those were at most 0.5 eV lower.", "As a test of the program alone, VASP made r²SCAN+rVV10 single points on the same structures for 1099 steps of smaller fragments without spin. Its barriers differed from our DFT code's by a mean 0.004 eV (0.6% of their mean size), and by at most 0.03."], "outcome": "On the lowest proposed path DFT found no saddle, and its start relaxed straight to the products. The top is no stationary point: DFT relaxed it with its reacting coordinates held where PET-MAD's path was highest, and with springs on any other bond within the adsorbate that was about to part.", "top_above_the_reactants_eV": {"rev-vdW-DF2": 0.0, "r²SCAN+rVV10": 0.0, "optB88-vdW": 0.0, "RPBE": 0.0, "range": "0.00 eV, of values near zero (0.00 eV without RPBE)"}, "reaction_energy_eV": {"rev-vdW-DF2": -0.22, "r²SCAN+rVV10": -0.26, "optB88-vdW": -0.15, "RPBE": -0.13, "range": "0.13 eV, 68% of their mean size (0.11 eV without RPBE)", "signs": "agree"}, "rates": {"about": "By transition-state theory, at kT/h over the highest in free energy of the top and the two sides, with no tunnelling, diffusion or count of equivalent paths. Where two fragments meet, a constant is per site, and is to be multiplied by both coverages. The adsorbate's atoms vibrate harmonically on a rigid slab, with imaginary modes and those under 50 cm⁻¹ raised to that, which understates the entropy of what is loosely bound.", "°C": [200, 300, 400], "forward": {"rev-vdW-DF2_zero_point_change_to_the_top_eV": 0.0, "rev-vdW-DF2_prefactor_over_the_top_at_300_°C_per_s": "1.5e+12", "log10_rate_constant_per_s": {"rev-vdW-DF2": [12.2, 12.2, 12.2], "r²SCAN+rVV10": [12.2, 12.2, 12.2], "optB88-vdW": [12.2, 12.2, 12.2], "RPBE": [12.2, 12.2, 12.2], "range": [0.0, 0.0, 0.0], "range_without_RPBE": [0.0, 0.0, 0.0]}}, "backward": {"rev-vdW-DF2_zero_point_change_to_the_top_eV": 0.04, "rev-vdW-DF2_prefactor_over_the_top_at_300_°C_per_s": "3.5e+12", "log10_rate_constant_per_s": {"rev-vdW-DF2": [9.7, 10.2, 10.6], "r²SCAN+rVV10": [9.3, 9.9, 10.3], "optB88-vdW": [10.5, 10.9, 11.1], "RPBE": [10.7, 11.0, 11.2], "range": [1.4, 1.1, 0.9], "range_without_RPBE": [1.2, 1.0, 0.8]}}}, "in_rev-vdW-DF2": {"apart": {"Al(CH3)2*": "Al to 2 Al and 2 Ru; C to 1 Ru", "Al(CH3)*": "Al to 2 Al and 2 Ru", "CH3*": "C to 1 Al and 2 Ru"}, "along_the_path": {"top": {"eV_against_the_top_on_the_structures_mesh": 0.0, "parting_Al1–C2_Å": 2.29, "bonded": "Al to 2 Al and 2 Ru; C to 1 Ru"}, "after": {"eV_against_the_top_on_the_structures_mesh": -0.25, "parting_Al1–C2_Å": 3.05, "bonded": "Al to 2 Al and 2 Ru; C to 2 Ru; H to 1 Ru"}}, "at_the_top": {"bonds_to_the_slab_Å": {"Al1–Ru(s)": [2.43, 2.49], "Al1–Al(s)": [2.89, 2.89], "C2–Ru(s)": [2.29]}, "own_bonds_Å": {"Al1–C2": 2.29, "C2–H3": 1.1, "C2–H4": 1.1, "C2–H5": 1.11, "Al1–C6": 1.96, "C6–H7": 1.1, "C6–H8": 1.1, "C6–H9": 1.1}, "bader_charge_e": 0.73, "bader_charges_e": {"Al1": 1.87, "C2": -0.47, "H3": 0.0, "H4": -0.0, "H5": 0.01, "C6": -0.72, "H7": 0.01, "H8": 0.01, "H9": 0.01}, "work_function_eV": {"clean": 4.91, "with_it": 4.58}, "d_band_centre_of_the_bonded_atoms_when_clean_eV": -0.83, "largest_move_of_a_slab_atom_Å": 0.21, "wavenumbers_cm-1": "32i 60 82 95 155 162 188 208 259 377 565 616 636 671 705 1165 1191 1382 1389 1391 1408 2840 2912 2932 2967 3005 3027", "structure_Å": "Al1 0.00 0.00 1.97; C2 1.29 1.85 2.36; H3 0.45 2.24 2.96; H4 1.88 1.17 3.00; H5 1.96 2.72 2.22; C6 -0.35 -0.54 3.82; H7 -1.08 -1.36 3.85; H8 -0.74 0.30 4.42; H9 0.58 -0.90 4.29; Al(s) -1.68 1.25 -0.03; Al(s) 1.73 -1.16 -0.03; Ru(s) 0.94 1.33 0.16; Ru(s) -0.88 -1.24 -0.01"}}, "notes": ["Another path has a saddle in rev-vdW-DF2, at +0.67 eV from this top."], "run_times": ["a search for a fragment's poses with the learned potential PET-MAD (73 atoms): 451 s on 16 vCPUs (AMD EPYC).", "a search for a step's saddles with the learned potential PET-MAD (73 atoms): 1,157 s on 16 vCPUs (Intel Xeon).", "rev-vdW-DF2 search for a saddle and its ends in our DFT code, with the learned potential PET-MAD choosing the steps, 2 runs (73 atoms): 200 to 712 s each on 16 vCPUs (Intel Xeon).", "rev-vdW-DF2 relaxation of a slab in our DFT code (64 atoms): 22 s on 16 vCPUs (AMD EPYC).", "rev-vdW-DF2 single point on a slab in our DFT code, with a search for lower electronic states, 3 runs (64 to 73 atoms): 15 to 615 s each on 16 vCPUs (AMD EPYC, Intel Xeon).", "r²SCAN+rVV10 single point on a slab in our DFT code, with a search for lower electronic states, 2 runs (64 to 73 atoms): 118 to 202 s each on 16 vCPUs (AMD EPYC, Intel Xeon).", "optB88-vdW single point on a slab in our DFT code, with a search for lower electronic states, 2 runs (64 to 73 atoms): 29 to 35 s each on 16 vCPUs (AMD EPYC).", "RPBE single point on a slab in our DFT code, with a search for lower electronic states, 2 runs (64 to 73 atoms): 24 to 26 s each on 16 vCPUs (AMD EPYC).", "searches for saddles and their ends with a learned potential, and not DFT (73 atoms): 24 s on one shared H100.", "rev-vdW-DF2 force constants of an adsorbate by finite differences in our DFT code, 2 runs (73 atoms): 231 to 705 s each on 16 vCPUs (AMD EPYC, Intel Xeon)."]}